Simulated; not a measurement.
{"formula": "Ba8Au3Zn", "space_group": "R-3m", "property": "plasma frequency and Fermi velocity", "method": {"name": "r²SCAN+rVV10", "program": "The DFT code and BoltzTraP2 26.3.1", "known_error": "In our tests on 28 metals, its plasma frequencies missed the measured ones by 13% in the median and were mostly too high, most of all in the magnets Fe and FeSn, at 1.7 and 2.6 times the measured."}, "notes": ["BoltzTraP2 interpolated the bands from 288 irreducible k-points. The sums over the Fermi surface are at 300 K, without spin–orbit coupling. The plasma frequency is Drude's, unscreened. All electrons are taken to have one mean free path λ, which isn't calculated. Correlations that make electrons heavier are left out.", "These are the figures of the magnetic order that is given, and can change much with that order.", "The remaining notes are on the crystal's structure and ground state.", "r²SCAN+rVV10 can give a metal moments that are too large, or that the real one lacks, and can choose the wrong order."], "caution": "The crystal's structure or ground state is in some doubt; see the notes after the results.", "values": {"plasma_frequency_eV": 2.44, "rms_fermi_velocity_1e5_m_per_s": 3.35, "resistivity_times_mean_free_path_1e-16_ohm_m2": 29.3, "lowest_plasma_frequency_eV": 2.29, "highest_plasma_frequency_eV": 2.51, "resistivity_times_mean_free_path_along_best_axis_1e-16_ohm_m2": 27.2, "resistivity_times_mean_free_path_along_worst_axis_1e-16_ohm_m2": 34.6, "spin_polarisation_of_current_percent": 4}, "structure": {"cell": {"a": 9.527, "c": 22.106}, "sites": [["Ba", "6c", 0, 0, 0.2481], ["Ba", "18h", 0.1629, 0.8371, 0.0864], ["Au", "9d", 0.5, 0, 0.5], ["Zn", "3b", 0, 0, 0.5]], "relaxed_in": "r²SCAN+rVV10", "starting_structure": "a calculated one from the Alexandria database"}, "ground_state": {"method": "r²SCAN+rVV10", "program": "dft", "energy_above_hull_meV_per_atom": 55, "magnetic_order": "ferromagnetic", "kind_of_order_is_decided_in_this_method": false}, "notes_on_the_results": {"notes": ["The plasma frequency is 2.51 eV in the ab plane and 2.29 along c, with a root mean square of 2.44.", "The resistivity times λ is 27.2 × 10⁻¹⁶ Ω m² in the ab plane and 34.6 along c, with a harmonic mean of 29.3.", "The mean plasma frequency is 1.76 eV for the majority spin and 1.69 eV for the minority spin, which add in squares. In these sums the two spins have 0.49 and 0.49 states per eV and atom, with root-mean-square velocities of 3.41 and 3.30 × 10⁵ m/s. With one relaxation time, the current's spin polarisation is 4%, in favour of the majority spin.", "The remaining notes are on the crystal's structure and ground state.", "The magnetic order is undecided, since no order with opposed spins was tried.", "Spin–orbit coupling takes the ground state's density of states at the Fermi level from 0.96 to 1.20 per eV per atom. So large a change may come from a sharp peak, and is then unreliable."]}, "run_times": {"this_property": ["r²SCAN+rVV10 single point with band energies, 7 runs (12 atoms, 196 k-points, spin-polarised): from 51 s (bands at 19 k-points) to 2.9 min (bands at 320 k-points) on 16 vCPUs (AMD EPYC), summing to 13 min.", "BoltzTraP2, band interpolation and Boltzmann transport, 4 runs (12 atoms, 15 bands): from 3 s (44 irreducible k-points) to 5 s (288 irreducible k-points) on 4 vCPUs (AMD EPYC), summing to 16 s.", "Together these used 3.6 vCPU-hours."]}}